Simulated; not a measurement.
{"material": "amorphous SiO₂/largely crystalline HfO₂ with an oxide layer of 50% Mo and 50% Pr", "family": "dipole layers between amorphous silica and largely crystalline hafnia", "design": {"dopant": "Pr", "codopant": "Mo", "share": 50}, "added_cations_1e14_per_cm2": {"Mo": 3.63, "Pr": 3.63}, "method": "Learned potentials made this structure. NEP89 quenched the two films, and PET-MAD relaxed them, and then, with every mass set to 25 u, melted the middle of the stack at 5000 K, held it at 3200 K for 4.5 ps, cooled it to 1400 K in 9 ps and then to 100 K, and relaxed it. r²SCAN in our DFT code at 500 eV (PAW, Γ point, dipole correction) then relaxed it for up to 12 steps, towards 0.12 eV/Å. Atoms tagged 0 stayed where the potentials put them, and those tagged 2 moved as one body. The undoped stacks' and crystalline oxides' values were calculated beforehand in our DFT code, with the same PAW files. A threshold shift is the vacuum step of a blank, which is the same stack with a layer of HfO₂, less this stack's. The learned potential is poor for open 4f shells, so it melted La in place of Pr, and only the DFT relaxation tells the two apart. There Pr is trivalent, with its 4f electrons held in the core, so their levels are left out of the gap.", "check_against_measurements": "This method missed its check: for six elements, differences between mean shifts were 0.32 V off, where 0.25 was allowed and predicting no change gives 0.44. That supports a large change's direction, and not its size. The other quantities are unchecked. No measured shift was compared for Mo. No measured shift was compared for Pr.", "limits": "There is no silicon channel, gate metal or fixed charge, and the layer was put at the interface by hand. The potentials have no explicit long-range electrostatics. PET-MAD's energies favour large dipoles more than r²SCAN's do, so it probably exaggerates differences between layers. The slab's free faces can set its gap. The melt's height is fixed by an assumed volume for each oxide, which the added thickness mostly repeats.", "note": "This is one small glass. Its step scatters from glass to glass by 0.6 to 1.2 V, depending on the layer, so only the mean of many is a prediction. A state's shares are as our DFT code divides it among the atoms, and another division would give other shares.", "caution": "Some of these results are doubtful; see the notes after them.", "zero_of_the_shifts": "The blank only adds HfO₂ to HfO₂, which should shift nothing, yet its vacuum step lies 0.26 ± 0.05 V from that of the stack with no layer, for an unknown cause. So the zero of these shifts is unsure by about that much, and those from the blank were mostly more negative than the measured ones.", "threshold_shift_of_all_cells_V": {"mean": -0.447, "standard_error": 0.077, "cells": 127, "mean_from_the_stack_with_no_layer": -0.185}, "r2SCAN": {"vacuum_step_hafnia_less_silica_eV": -2.123, "slab_gap_eV": 2.174, "highest_filled_state_shares": {"O": 0.94, "Si": 0.02, "Hf": 0.0, "Pr": 0.03, "Mo": 0.01}, "lowest_empty_state_shares": {"O": 0.39, "Si": 0.0, "Hf": 0.03, "Pr": 0.01, "Mo": 0.57}, "threshold_shift_V": 0.579, "largest_force_left_eV_per_angstrom": 0.096, "dopants": {"Mo": {"effective_coordination_number": 3.82, "oxygen_bond_angstrom": 1.797, "share_of_its_oxygens_on_Si": 0.41, "share_of_its_oxygens_on_Hf": 0.12}, "Pr": {"effective_coordination_number": 5.47, "oxygen_bond_angstrom": 2.41, "share_of_its_oxygens_on_Si": 0.25, "share_of_its_oxygens_on_Hf": 0.4}}, "Si_O_Si_bridges": 42, "oxygens_on_one_Si": 12, "O_O_bonds": 0}, "structure_from_the_learned_potentials": {"cell_angstrom": [10.5, 10.5, 30.0], "elements": "O Si Si Si O O O Si O O O O O O O Si O O Si Si O O Si O O Si O O Si O Si O Si O Si O O O Si O O O O O Si Si O O O Si O O O O Si O O Si O O O O O Si O Si O Si Si Si O O O O O Hf O Hf O O Hf Hf Hf Hf Hf O O O Hf O O O O Hf O Hf O O O O O O O O O O O O O Hf O Hf Hf O Hf Hf O O O O Hf Hf O O O Hf O O Hf O Hf Hf Hf O O O Hf O O O O Hf O O O Pr Pr O O O O O O O O O O O O O Mo O O Pr Mo O Mo O Mo Pr", "tags": "11101010011010101100010010001110100001111110111101101010100001010011101011112111111121212122222122121222122212212221111121112221112222112212212111111111111111111111111111", "positions_angstrom": [[3.002, 9.488, 11.153], [7.343, 9.932, 10.07], [1.464, 6.52, 13.411], [6.634, 8.382, 7.412], [4.46, 10.471, 13.132], [3.826, 2.789, 8.727], [7.258, 1.053, 9.881], [9.465, 2.589, 8.179], [0.504, 2.255, 7.716], [2.703, 5.445, 19.903], [1.873, 7.335, 9.958], [0.215, 10.23, 7.673], [8.94, 9.7, 10.344], [9.564, 5.928, 5.992], [6.21, 9.647, 11.245], [0.152, 10.073, 6.038], [2.728, 3.563, 13.799], [9.117, 4.987, 11.662], [8.408, 1.641, 5.743], [4.251, 2.934, 7.187], [5.741, 6.997, 7.414], [4.278, 7.166, 11.423], [5.97, 5.375, 7.334], [7.142, 5.053, 6.271], [7.386, 3.418, 10.929], [5.689, 0.572, 6.005], [8.088, 7.968, 6.868], [10.138, 7.206, 8.302], [10.088, 0.208, 10.995], [10.314, 6.645, 13.45], [6.404, 4.566, 10.362], [8.391, 1.663, 7.377], [4.01, 2.796, 10.326], [6.766, 9.087, 8.854], [2.854, 0.858, 6.05], [1.548, 0.157, 5.378], [4.211, 0.313, 5.335], [0.747, 0.705, 9.888], [0.347, 6.737, 9.705], [6.559, 1.407, 12.382], [4.958, 4.019, 10.769], [0.45, 3.338, 12.023], [2.649, 3.206, 11.019], [4.683, 4.481, 6.888], [7.664, 5.187, 16.383], [2.818, 7.87, 11.175], [5.617, 8.047, 13.778], [9.578, 2.859, 9.794], [3.076, 2.492, 6.125], [7.647, 1.871, 11.253], [0.423, 5.11, 9.818], [6.43, 4.784, 8.77], [9.912, 7.283, 10.921], [9.149, 4.119, 7.783], [10.15, 4.044, 10.802], [2.651, 0.53, 7.661], [2.043, 7.844, 12.637], [9.586, 7.378, 6.769], [9.504, 0.503, 5.344], [8.792, 3.213, 5.344], [6.974, 1.133, 5.154], [4.514, 1.322, 10.776], [6.045, 9.573, 6.499], [5.338, 0.432, 11.856], [5.433, 1.809, 7.041], [8.686, 4.574, 6.289], [6.664, 6.032, 10.982], [9.239, 6.507, 12.183], [1.994, 3.755, 12.396], [1.196, 0.878, 8.294], [9.116, 1.332, 11.72], [10.424, 8.464, 5.872], [2.267, 9.71, 14.542], [7.39, 8.473, 16.268], [10.336, 5.356, 19.554], [8.392, 6.661, 19.545], [10.077, 1.25, 23.031], [3.329, 3.686, 20.625], [4.71, 7.863, 21.145], [1.227, 6.606, 17.488], [1.293, 1.313, 19.525], [9.918, 3.794, 20.712], [9.989, 9.322, 20.747], [6.441, 9.195, 20.626], [6.577, 5.029, 24.419], [7.112, 2.869, 18.911], [4.829, 8.981, 24.784], [4.951, 2.611, 21.239], [4.829, 7.613, 23.313], [2.566, 10.402, 18.811], [3.073, 3.778, 22.834], [6.577, 6.497, 23.025], [10.081, 3.778, 22.836], [10.077, 5.027, 24.422], [3.075, 1.249, 23.028], [4.529, 0.608, 18.476], [4.824, 3.732, 24.784], [1.33, 8.978, 24.785], [2.992, 7.957, 19.136], [10.076, 6.497, 23.029], [4.652, 10.327, 20.459], [1.329, 3.731, 24.796], [1.326, 0.92, 24.846], [8.327, 0.924, 24.845], [1.336, 2.862, 21.084], [8.324, 6.176, 24.843], [6.584, 3.776, 22.836], [4.828, 0.922, 24.838], [8.144, 5.044, 20.748], [4.828, 2.363, 23.312], [6.585, 9.026, 22.83], [8.278, 1.178, 19.281], [1.327, 7.612, 23.311], [1.326, 6.174, 24.843], [8.328, 7.614, 23.311], [1.261, 6.79, 19.422], [5.381, 5.447, 13.397], [8.308, 7.881, 21.218], [8.543, 3.761, 16.332], [8.078, 5.833, 17.79], [10.077, 10.274, 24.416], [2.975, 9.265, 20.712], [1.303, 0.023, 21.07], [5.135, 4.872, 20.007], [3.079, 6.498, 23.029], [6.58, 10.278, 24.415], [10.079, 9.027, 22.829], [10.092, 0.172, 19.164], [6.61, 3.684, 20.643], [8.385, 2.462, 21.125], [1.326, 2.365, 23.32], [8.329, 2.367, 23.318], [3.076, 10.274, 24.415], [8.332, 3.732, 24.795], [8.104, 1.245, 17.159], [6.821, 1.957, 14.936], [3.076, 5.026, 24.42], [6.581, 1.248, 23.026], [10.112, 8.349, 15.696], [4.829, 6.174, 24.846], [8.331, 8.981, 24.786], [4.6, 6.651, 19.188], [3.076, 9.026, 22.828], [1.277, 7.922, 21.18], [9.96, 7.935, 19.264], [2.623, 8.183, 16.517], [5.961, 10.056, 15.052], [6.506, 7.575, 19.318], [8.205, 10.33, 20.856], [2.146, 3.64, 16.796], [2.152, 1.333, 12.801], [6.221, 4.412, 16.383], [4.243, 6.503, 17.279], [0.452, 9.968, 12.161], [10.184, 2.684, 19.042], [4.491, 9.832, 16.962], [6.554, 0.064, 18.99], [8.117, 6.127, 15.189], [7.877, 7.142, 12.837], [5.323, 1.968, 17.104], [2.237, 10.168, 12.836], [2.163, 6.386, 14.854], [1.877, 5.411, 12.313], [3.737, 4.545, 15.563], [5.807, 6.828, 12.516], [8.138, 9.481, 14.042], [8.559, 8.067, 15.013], [3.164, 2.304, 19.217], [6.991, 2.507, 16.548], [0.288, 4.48, 17.103]]}, "structure_after_r2SCAN": {"cell_angstrom": [10.5, 10.5, 30.0], "elements": "O Si Si Si O O O Si O O O O O O O Si O O Si Si O O Si O O Si O O Si O Si O Si O Si O O O Si O O O O O Si Si O O O Si O O O O Si O O Si O O O O O Si O Si O Si Si Si O O O O O Hf O Hf O O Hf Hf Hf Hf Hf O O O Hf O O O O Hf O Hf O O O O O O O O O O O O O Hf O Hf Hf O Hf Hf O O O O Hf Hf O O O Hf O O Hf O Hf Hf Hf O O O Hf O O O O Hf O O O Pr Pr O O O O O O O O O O O O O Mo O O Pr Mo O Mo O Mo Pr", "tags": "11101010011010101100010010001110100001111110111101101010100001010011101011112111111121212122222122121222122212212221111121112221112222112212212111111111111111111111111111", "positions_angstrom": [[2.909, 9.505, 11.043], [7.331, 9.938, 10.063], [1.452, 6.462, 13.279], [6.634, 8.382, 7.412], [4.375, 10.409, 13.031], [3.826, 2.789, 8.727], [7.242, 1.056, 9.884], [9.465, 2.589, 8.179], [0.504, 2.255, 7.716], [1.687, 5.608, 19.791], [1.866, 7.318, 9.861], [0.215, 10.23, 7.673], [8.93, 9.707, 10.31], [9.564, 5.928, 5.992], [6.21, 9.642, 11.241], [0.152, 10.073, 6.038], [2.419, 3.528, 13.912], [9.029, 5.016, 11.567], [8.408, 1.641, 5.743], [4.251, 2.934, 7.187], [5.741, 6.997, 7.414], [4.254, 7.231, 11.3], [5.97, 5.375, 7.334], [7.142, 5.053, 6.271], [7.345, 3.41, 10.932], [5.689, 0.572, 6.005], [8.088, 7.968, 6.868], [10.138, 7.206, 8.302], [10.058, 0.218, 10.965], [10.324, 6.458, 13.344], [6.383, 4.565, 10.357], [8.391, 1.663, 7.377], [4.007, 2.783, 10.328], [6.766, 9.087, 8.854], [2.854, 0.858, 6.05], [1.548, 0.157, 5.378], [4.211, 0.313, 5.335], [0.734, 0.716, 9.885], [0.337, 6.73, 9.679], [6.545, 1.415, 12.399], [4.925, 4.038, 10.746], [0.391, 3.395, 11.999], [2.653, 3.114, 11.082], [4.683, 4.481, 6.888], [6.734, 5.222, 16.148], [2.778, 7.886, 11.071], [5.556, 7.994, 13.764], [9.544, 2.856, 9.79], [3.076, 2.492, 6.125], [7.624, 1.868, 11.26], [0.414, 5.108, 9.804], [6.43, 4.784, 8.77], [9.92, 7.299, 10.898], [9.149, 4.119, 7.783], [10.096, 4.068, 10.765], [2.651, 0.53, 7.661], [1.995, 7.811, 12.521], [9.586, 7.378, 6.769], [9.504, 0.503, 5.344], [8.792, 3.213, 5.344], [6.974, 1.133, 5.154], [4.542, 1.315, 10.758], [6.045, 9.573, 6.499], [5.352, 0.429, 11.853], [5.433, 1.809, 7.041], [8.686, 4.574, 6.289], [6.667, 6.043, 10.961], [9.218, 6.515, 12.138], [1.941, 3.722, 12.402], [1.196, 0.878, 8.294], [9.099, 1.33, 11.719], [10.424, 8.464, 5.872], [2.22, 9.621, 14.434], [6.918, 8.437, 16.232], [9.317, 5.457, 19.342], [7.354, 6.779, 19.302], [9.029, 1.396, 22.802], [2.287, 3.814, 20.437], [3.672, 7.998, 20.947], [0.307, 6.543, 17.251], [0.264, 1.484, 19.206], [8.854, 3.911, 20.489], [8.979, 9.439, 20.484], [5.424, 9.333, 20.416], [5.529, 5.175, 24.191], [6.101, 2.977, 18.669], [3.78, 9.127, 24.556], [3.918, 2.731, 21.031], [3.78, 7.759, 23.085], [1.545, 10.539, 18.553], [2.024, 3.924, 22.605], [5.528, 6.642, 22.796], [9.032, 3.924, 22.608], [9.028, 5.173, 24.194], [2.027, 1.395, 22.8], [3.509, 0.748, 18.294], [3.776, 3.878, 24.556], [0.281, 9.123, 24.557], [1.95, 8.087, 18.91], [9.028, 6.643, 22.801], [3.605, 10.443, 20.274], [0.281, 3.877, 24.568], [0.278, 1.066, 24.618], [7.278, 1.07, 24.616], [0.265, 2.993, 20.838], [7.275, 6.321, 24.615], [5.536, 3.922, 22.608], [3.78, 1.068, 24.61], [7.089, 5.166, 20.511], [3.779, 2.509, 23.084], [5.536, 9.172, 22.602], [7.264, 1.283, 19.025], [0.278, 7.758, 23.082], [0.278, 6.32, 24.615], [7.279, 7.76, 23.083], [0.242, 6.887, 19.152], [5.244, 5.438, 13.202], [7.297, 8.008, 20.988], [7.472, 3.71, 16.13], [7.041, 5.792, 17.629], [9.029, 10.42, 24.188], [1.903, 9.421, 20.468], [0.261, 0.19, 20.784], [4.088, 4.94, 19.776], [2.03, 6.644, 22.8], [5.531, 10.424, 24.187], [9.031, 9.173, 22.601], [9.065, 0.278, 18.883], [5.576, 3.779, 20.405], [7.324, 2.579, 20.912], [0.278, 2.511, 23.092], [7.281, 2.513, 23.089], [2.028, 10.42, 24.187], [7.284, 3.878, 24.566], [6.865, 1.205, 16.905], [5.466, 1.964, 14.844], [2.028, 5.172, 24.192], [5.532, 1.394, 22.797], [9.624, 8.314, 15.402], [3.78, 6.32, 24.618], [7.282, 9.127, 24.558], [3.573, 6.768, 19.118], [2.028, 9.172, 22.6], [0.232, 8.06, 20.945], [8.943, 8.031, 19.005], [1.81, 8.209, 16.344], [5.356, 9.956, 15.162], [5.49, 7.698, 19.136], [7.206, 10.458, 20.618], [0.915, 3.436, 16.863], [2.076, 1.314, 12.783], [5.24, 4.56, 16.078], [3.323, 6.543, 17.232], [0.404, 9.941, 12.123], [9.049, 2.797, 18.815], [3.661, 9.906, 16.877], [5.511, 0.202, 18.84], [7.533, 6.112, 15.104], [7.897, 7.226, 12.824], [4.122, 2.326, 17.069], [2.188, 10.154, 12.74], [1.997, 6.422, 14.783], [2.017, 5.371, 12.24], [2.763, 4.413, 15.932], [5.72, 6.834, 12.422], [7.618, 9.655, 14.067], [7.998, 8.139, 14.846], [2.146, 2.411, 19.08], [5.836, 2.602, 16.382], [-0.888, 4.527, 16.956]]}, "notes_on_the_results": {"known_limit": "Where our DFT code holds a lanthanide's 4f shell in the core, it uses pslibrary's PAW files with an added f projector. That projector was set by agreement with VASP, so a repeat in VASP isn't wholly independent. "}, "run_times": ["melt and quench of 2 cells with the learned potential PET-MAD, 64 runs (170 atoms): 4,188 to 8,327 s each on 4 vCPUs (AMD EPYC).", "r²SCAN relaxation in our DFT code, 128 runs (170 atoms): 178 to 1,289 s each on 16 vCPUs (AMD EPYC, Intel Xeon).", "HSE06 single point in our DFT code, 4 runs (170 atoms): 519 to 1,327 s each on 16 vCPUs (AMD EPYC, Intel Xeon)."]}